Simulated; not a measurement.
{"formula": "K3UPu2S6", "space_group": "C2/m", "property": "band gap", "method": {"name": "HSE06, without phonons or spin–orbit coupling", "program": "dft", "known_error": "We have no test on such magnets, and in our tests on four magnetic dioxides of actinides HSE06 missed the measured gap by 0.3 eV on average."}, "notes": ["The least direct gap is taken within one spin.", "Spin–orbit coupling, which is left out, splits a partly filled f shell, and may change this gap markedly.", "Coordinates of k are in the reciprocal axes of the conventional cell.", "The remaining notes are on the crystal's structure and ground state.", "A partly filled 5f shell has several states in r²SCAN, and a calculation can end in one that is up to 0.1 eV per atom above the lowest, with another gap and another ranking of the magnetic orders.", "The ground state's moments on uranium and plutonium are the spins alone, without the orbital moments that spin–orbit coupling brings. The real moments on uranium and plutonium, and their order, may be quite different, or they may vanish.", "r²SCAN puts the filled 5f levels of uranium and plutonium too high and the empty ones too low, so the real gap may be much wider than r²SCAN's.", "r²SCAN+rVV10 can choose the wrong magnetic order, or give one to a crystal that really has none."], "structure": {"cell": {"a": 7.168, "b": 12.39, "c": 7.64, "beta": 108.37}, "sites": [["K", "2a", 0, 0, 0], ["K", "4g", 0, 0.3329, 0], ["U", "2d", 0, 0.5, 0.5], ["Pu", "4h", 0, 0.1665, 0.5], ["S", "4i", 0.2375, 0, 0.7065], ["S", "8j", 0.2339, 0.3351, 0.7075]], "relaxed_in": "r²SCAN+rVV10", "starting_structure": "a calculated one from the Alexandria database"}, "values": {"band_gap_eV": 0.74, "gap_type": "indirect", "valence_top_at": "Γ", "conduction_bottom_at": "zone-boundary point k = (0.5, 0.5, −0.5)", "least_direct_gap_eV": 0.78, "least_direct_gap_at": "zone-boundary point k = (0.5, 0.5, −0.5)", "band_gap_with_spin_orbit_eV": null}, "ground_state": {"method": "r²SCAN+rVV10", "program": "dft", "energy_above_hull_meV_per_atom": 0, "band_gap_eV": 0.14, "band_gap_with_spin_orbit_eV": 0.13, "magnetic_order": "ferromagnetic"}, "notes_on_the_results": {"notes": ["Both edges belong to the majority spin.", "HSE06 with spin–orbit coupling isn't set up here for magnets. The change that the coupling makes in r²SCAN+rVV10 would leave a gap of 0.73 eV, but what it does to this partly filled shell there needn't hold in HSE06."]}, "run_times": {"this_property": ["HSE06 single point with band energies, 3 runs (12 atoms, 3×3×3 k-mesh, bands at 8 k-points, spin-polarised): 7.0 to 22 min each on 16 vCPUs (AMD EPYC), summing to 37 min.", "PBEsol+U single point, with its SCF unconverged (12 atoms, 8 k-points, spin-polarised): 46 s on 4 vCPUs (AMD EPYC).", "PBEsol+U single point, 2 runs (12 atoms, 8 k-points, spin-polarised): 11 s to 2.2 min each on 4 vCPUs (Intel Xeon).", "PBEsol+U search for the lowest filling of the orbitals (12 atoms, 8 k-points, spin-polarised, light settings): 1.9 min on 4 vCPUs (Intel Xeon).", "Together these used 10 vCPU-hours."]}}